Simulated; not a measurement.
{"formula": "BiAsO4", "space_group": "I4_1/a", "property": "Seebeck coefficient against doping and temperature", "of": {"carriers": "holes"}, "method": {"name": "Boltzmann equation at a constant relaxation time, on r²SCAN's bands with spin–orbit coupling", "program": "The DFT code and BoltzTraP2 26.3.1", "known_error": "In our only tests with gaps over 1 eV in r²SCAN, on three oxides and TiCoSb, whose gaps reach 2.2 eV, it fell short of all 14 measured coefficients, typically by a third."}, "notes": ["BoltzTraP2 interpolated the bands from 315 k-points that symmetry leaves distinct, and misses further points near the edges by about 1 meV.", "Each mass is that of one parabolic band with as many holes and the same conductivity or Seebeck coefficient.", "The values without an axis are for grains of all orientations side by side.", "While one sign of carrier conducts, the coefficient depends on how the relaxation time changes with energy, and not on its length. The second set of values has scattering in proportion to the density of states, which in doped crystals missed measurements by more, nearly always falling short, and sometimes had the wrong sign.", "Doping only moves the Fermi level in the static crystal's bands, which is crude at 10²¹ per cm³. Phonon drag and polarons are left out, and whether the crystal can be so doped or so heated isn't calculated.", "The remaining notes are on the crystal's structure and ground state.", "With spin–orbit coupling a gap in r²SCAN is usually too narrow, so it needn't be nearer the real one than the gap without."], "caution": "Some of these results are doubtful; see the notes after them.", "values": {"net_doping_per_cm3": [1e+18, 1e+19, 1e+20, 1e+21], "seebeck_coefficient_microvolt_per_K": {"300 K": [634, 437, 245, 92], "600 K": [729, 531, 334, 151], "900 K": [776, 577, 380, 188]}, "seebeck_coefficient_with_scattering_by_density_of_states_microvolt_per_K": {"300 K": [568, 370, 182, 39], "600 K": [665, 467, 272, 101], "900 K": [723, 525, 328, 145]}, "seebeck_coefficient_by_axis_microvolt_per_K": {"a": {"300 K": [636, 438, 247, 95], "600 K": [732, 534, 337, 154], "900 K": [778, 580, 382, 190]}, "c": {"300 K": [630, 432, 240, 85], "600 K": [720, 522, 326, 143], "900 K": [768, 570, 372, 181]}}, "conductivity_over_relaxation_time_1e18_per_ohm_m_s": {"300 K": [0.022, 0.22, 2.2, 18], "600 K": [0.018, 0.18, 1.8, 15], "900 K": [0.015, 0.15, 1.4, 13]}, "conductivity_over_relaxation_time_by_axis_1e18_per_ohm_m_s": {"a": {"300 K": [0.024, 0.24, 2.4, 20], "600 K": [0.02, 0.2, 1.9, 17], "900 K": [0.016, 0.16, 1.6, 15]}, "c": {"300 K": [0.019, 0.19, 1.8, 14], "600 K": [0.014, 0.14, 1.4, 12], "900 K": [0.011, 0.11, 1.1, 9.8]}}, "fermi_level_below_the_valence_band_top_eV": {"300 K": [-0.13, -0.07, 0.0, 0.1], "600 K": [-0.32, -0.2, -0.07, 0.07], "900 K": [-0.53, -0.35, -0.17, 0.03]}, "conductivity_mass_in_electron_masses": {"300 K": [1.3, 1.3, 1.3, 1.6], "600 K": [1.6, 1.6, 1.6, 1.8], "900 K": [1.9, 1.9, 2.0, 2.1]}, "seebeck_mass_in_electron_masses": {"300 K": [3.0, 3.0, 3.0, 3.3], "600 K": [3.1, 3.1, 3.1, 3.1], "900 K": [3.0, 3.0, 3.0, 2.9]}, "highest_power_factor_over_relaxation_time_1e10_W_per_m_K2_s": {"300 K": 17, "600 K": 35, "900 K": 46}, "doping_at_that_power_factor_per_cm3": {"300 K": 4e+20, "600 K": 8e+20, "900 K": 1e+21}, "seebeck_coefficient_at_that_power_factor_microvolt_per_K": {"300 K": 138, "600 K": 168, "900 K": 188}, "gap_of_these_bands_eV": 3.05}, "structure": {"origin_choice": 2, "cell": {"a": 5.096, "c": 11.702}, "sites": [["Bi", "4a", 0, 0.25, 0.125], ["As", "4b", 0, 0.25, 0.625], ["O", "16f", 0.14, 0.0044, 0.7023]], "relaxed_in": "r²SCAN", "starting_structure": "a calculated one from the Materials Project"}, "ground_state": {"method": "r²SCAN", "program": "dft", "energy_above_hull_meV_per_atom": 0, "magnetic_order": "none"}, "notes_on_the_results": {"notes": ["The bands have a gap of 3.05 eV, against a gap of 3.55 eV without spin–orbit coupling.", "Within 0.3 eV of their top, the valence bands have maxima at a point near k = (0.39, 0.02, 0.01) (4 valleys). Here k is in the reciprocal axes of the conventional cell. Valleys with a barrier of under 15 meV between them count as one.", "The highest power factor is sought among the dopings of 10¹⁷ to 10²¹ per cm³ that give the coefficient the carriers' own sign, and leave the Fermi level within 0.5 eV of the gap. At 900 K it is still rising at one of those limits.", "The remaining notes are on the crystal's structure and ground state.", "Without spin–orbit coupling, a wide gap in r²SCAN of an oxide of Bi is typically within about 10% of the measured edge of absorption."]}, "run_times": {"this_property": ["r²SCAN+SOC single point with band energies, 3 runs (12 atoms, 75 k-points): from 13 s (bands at 44 k-points) to 23 s (bands at 182 k-points) on 16 vCPUs (AMD EPYC), summing to 57 s.", "BoltzTraP2, band interpolation and Boltzmann transport (12 atoms, 8 bands, 315 irreducible k-points): 4 s on 4 vCPUs (AMD EPYC).", "BoltzTraP2, band interpolation and search for valleys (12 atoms, 8 bands, 315 irreducible k-points): 2 s on 4 vCPUs (AMD EPYC).", "Together these used 16 vCPU-minutes."]}}